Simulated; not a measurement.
{"formula": "Li2PaI6", "space_group": "P-31c", "property": "orbital make-up of the electronic states", "method": {"name": "r²SCAN+rVV10, with Löwdin's projections of the states", "program": "our DFT code", "known_error": "In our tests on 61 crystals, our DFT code and VASP agreed within 0.05 eV on a centre and 1 point on a share nine times in ten, but another choice of orbitals often changes a share by 10 to 60% of itself, and typically moves a centre by 0.1 eV, or by 0.3 for an early metal's d and 0.7 for a metal's p."}, "notes": ["Our DFT code projects the states on free atoms' orbitals, made orthogonal by Löwdin's method, and our own script averages over energy, so counts and shares are approximate.", "The remaining notes are on the crystal's structure and ground state.", "Few compounds of Pa have been made, so a missing competing phase is likelier than usual.", "A partly filled 5f shell has several states in r²SCAN, and a calculation can end in one that is up to 0.1 eV per atom above the lowest, with another gap and another ranking of the magnetic orders.", "r²SCAN puts the filled 5f levels of protactinium too high and the empty ones too low, so the real gap may be much wider than r²SCAN's, as it was by 1.5 to 2 eV in our tests of three dioxides.", "With spin–orbit coupling a gap in r²SCAN+rVV10 is usually too narrow, so it needn't be nearer the real one than the gap without.", "r²SCAN+rVV10 can choose the wrong magnetic order, or give one to a crystal that really has none."], "caution": "The crystal's structure or ground state is in some doubt; see the notes after the results.", "structure": {"cell": {"a": 7.39, "c": 13.882}, "sites": [["Li", "2a", 0, 0, 0.25], ["Li", "2c", "1/3", "2/3", 0.25], ["Pa", "2d", "2/3", "1/3", 0.25], ["I", "12i", 0.0034, 0.3333, 0.1249]], "relaxed_in": "r²SCAN+rVV10", "starting_structure": "a guess, made by putting other elements into another crystal's structure, and relaxing or resizing it with learned potentials"}, "values": {"filled_shells": null, "shares_of_the_band_edges_percent": null}, "ground_state": {"method": "r²SCAN+rVV10", "program": "our DFT code", "energy_above_hull_meV_per_atom": 0, "magnetic_order": "antiferromagnetic", "kind_of_order_is_decided_in_this_method": false}, "notes_on_the_results": {"notes": ["A run for this analysis departs from the ground state's: the gap between the same k-points is 0.72 eV in place of 1.16. So one of the two isn't converged, or they are in different states. For that reason its figures, which follow, don't count as the crystal's values. Filled states per atom, of the shells that this analysis covers, with their centre, and in brackets their mean energies around the 10% and the 90% mark: Pa 6d, 2.4 electrons at −4.57 eV (−13.01 to −2.55); Pa 5f, 1.1 electrons at −1.88 eV (−3.05 to 0.00); I 5p, 5.3 electrons at −2.84 eV (−4.05 to −1.87). Energies are from the valence-band top, and states are counted down to −12 eV, or −17 for Pa 6d and I 5p. A shell may have gaps between its marks, and a little weight in a distant band can pull either one far out. The d shell of Pa is wide enough to take in part of its neighbours' states, so its count can be too high. In reality the 5f states of Pa are much changed by spin–orbit coupling and by correlation, which are left out, so their figures are only a rough guide.", "A run for this analysis departs from the ground state's: the gap between the same k-points is 0.72 eV in place of 1.16. So one of the two isn't converged, or they are in different states. For that reason its figures, which follow, don't count as the crystal's values. States within 0.3 eV of the valence-band top: 94% Pa 5f and 5% I 5p. The highest filled state itself is 96% Pa 5f and 3% I 5p. States within 0.3 eV of the conduction-band bottom: 94% Pa 5f and 5% I 5p. The lowest empty state itself is 94% Pa 5f and 5% I 5p. The analysis covers only Pa 6d, Pa 5f and I 5p, so any other shell, such as the s of Li and Pa, counts among the other orbitals, however large its part. In reality the 5f states of Pa are much changed by spin–orbit coupling and by correlation, which are left out, so their figures are only a rough guide.", "The remaining notes are on the crystal's structure and ground state.", "The ground state's moments on protactinium are the spins alone, without the orbital moments that spin–orbit coupling brings. The real moments on protactinium, and their order, may be quite different, or they may vanish.", "The magnetic order is undecided, since the lowest states are too close to rank with confidence. The spins lie 7.4 Å or more apart and hardly couple, so they would be paramagnetic at all but the lowest temperatures."]}, "run_times": {"this_property": ["Our DFT code, r²SCAN+rVV10 single point with density of states, 2 runs (18 atoms, 324-point k-mesh for the density of states, spin-polarised): 3.7 min (48 k-points) and 5.8 min (108 k-points) on 16 vCPUs (Intel Xeon)."]}}